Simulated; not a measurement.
{"formula": "K2ZnSe2", "space_group": "Ibam", "property": "Bader charges", "method": {"name": "r²SCAN+rVV10, with Bader's analysis of the density", "program": "our DFT code", "known_error": "In our tests on over 100 crystals, our DFT code's and VASP's mean charges of an element differed by 0.01 e in the median, and by about 0.3 e at most, in perchlorates, where our DFT code's match a calculation with all the electrons."}, "notes": ["A Bader charge is not an oxidation state: in a salt it's usually smaller, and in an alloy it also counts how the atoms share the space.", "Our own script averages the atoms' charges, and gives any maximum of the density on a bond between two like atoms of a non-metal or metalloid to those atoms.", "The remaining notes are on the crystal's structure and ground state.", "The gap in r²SCAN+rVV10 is typically 20 to 30% too narrow, by our tests."], "structure": {"cell": {"a": 6.851, "b": 13.095, "c": 6.401}, "sites": [["K", "8j", 0.174, 0.356, 0], ["Zn", "4a", 0, 0, 0.25], ["Se", "8j", 0.1924, 0.105, 0]], "relaxed_in": "r²SCAN+rVV10", "starting_structure": "a calculated one from the Materials Project"}, "values": {"mean_charges_e": {"K": 0.8, "Zn": 0.75, "Se": -1.17}, "mean_basin_volumes_Å3": {"K": 22.5, "Zn": 13.7, "Se": 42.4}}, "ground_state": {"method": "r²SCAN+rVV10", "program": "our DFT code", "energy_above_hull_meV_per_atom": 0, "magnetic_order": "none"}, "run_times": {"this_property": ["Our DFT code, r²SCAN+rVV10 single point with Bader charges (10 atoms, 128 k-points): 41 s on 4 vCPUs (Intel Xeon)."]}}